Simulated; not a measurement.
{"material": "amorphous Zr₇₂Fe₂₈", "nominal_atomic_percent": {"Fe": 28.0, "Zr": 72.0}, "how_its_cells_were_made": "The learned potential PET-OMat-S 1.0 cooled 6 melts of about 100 atoms (starting temperature 1600 to 1900 K) at 13 to 15 K/ps, with its pressure corrected to DFT's, to 45% of their starting temperature, and then to 300 K in a few ps. VASP, in r²SCAN at one k-point, with collinear spin from a ferromagnetic start, then relaxed each glass's atoms and volume at 0 K. So fast a quench leaves more disorder than a real glass has, and the composition may really crystallise or unmix.", "cell": "Number 4 of 5. One cell's values scatter about the glass's.", "atoms_in_the_cell": {"Fe": 28, "Zr": 72}, "structure": {"method": "A learned potential's quench, relaxed in r²SCAN by VASP.", "cubic_cell_side_angstrom": 12.554, "positions_angstrom": {"Fe": [[8.15, 10.98, 6.11], [8.8, 0.44, 1.59], [12.21, 7.82, 0.68], [9.32, 4.35, 2.9], [2.24, 4.74, 2.14], [0.82, 5.84, 9.83], [5.19, 2.58, 4.6], [0.28, 10.67, 9.52], [0.78, 2.78, 8.52], [0.09, 6.77, 2.79], [8.56, 2.23, 7.6], [11.46, 11.51, 4.37], [7.41, 5.03, 4.07], [4.78, 8.45, 7.12], [7.97, 9.14, 4.22], [4.75, 4.55, 8.44], [5.08, 2.18, 2.15], [3.26, 9.49, 12.53], [9.26, 4.42, 11.37], [12.37, 7.19, 5.44], [8.99, 7.82, 9.05], [1.65, 1.76, 11.08], [11.95, 4.81, 5.35], [6.21, 9.77, 2.83], [6.51, 12.16, 10.54], [2.83, 10.61, 5.49], [5.46, 5.95, 0.92], [9.13, 8.2, 0.17]], "Zr": [[4.99, 7.71, 3.74], [5.57, 10.35, 5.37], [7.81, 9.62, 10.7], [3.67, 3.57, 0.45], [12.18, 4.23, 2.81], [10.26, 6.49, 7.16], [1.06, 10.28, 0.96], [11.49, 0.67, 8.94], [4.29, 1.29, 10.91], [10.16, 6.56, 4.06], [0.34, 11.13, 6.56], [7.69, 7.09, 2.28], [5.53, 8.4, 0.63], [2.61, 11.32, 10.78], [7.71, 2.24, 3.29], [2.55, 7.37, 1.64], [0.7, 2.13, 1.02], [6.81, 0.8, 5.9], [3.38, 3.15, 6.74], [4.94, 4.72, 3.09], [1.47, 8.28, 11.02], [0.9, 5.38, 12.43], [2.66, 3.83, 9.94], [3.01, 0.3, 1.12], [12.55, 8.22, 8.14], [7.63, 6.6, 11.51], [11.87, 3.35, 10.85], [5.12, 11.2, 0.06], [2.59, 2.56, 3.46], [3.61, 0.38, 5.54], [8.7, 11.68, 3.76], [5.82, 1.99, 8.52], [7.91, 10.51, 1.06], [0.88, 5.18, 7.37], [7.39, 4.17, 0.9], [2.14, 0.74, 8.52], [10.86, 6.56, 10.41], [5.95, 4.1, 10.75], [10.33, 10.27, 8.69], [8.18, 12.34, 8.53], [0.37, 2.13, 5.98], [8.37, 4.88, 8.96], [10.26, 9.32, 5.7], [12.55, 12.53, 11.58], [4.62, 5.85, 6.02], [1.98, 5.57, 4.43], [5.63, 12.44, 3.0], [7.48, 7.08, 5.76], [0.42, 9.26, 3.78], [10.15, 0.36, 6.24], [3.07, 6.8, 8.6], [11.11, 11.92, 1.64], [3.45, 10.2, 2.85], [9.38, 12.19, 11.5], [1.18, 12.37, 3.67], [6.71, 3.99, 6.48], [3.89, 6.31, 11.46], [9.56, 3.68, 5.46], [7.36, 9.39, 7.77], [5.06, 11.66, 8.32], [2.66, 9.98, 8.06], [4.69, 9.07, 10.17], [6.12, 6.77, 8.79], [10.3, 5.85, 0.82], [10.35, 8.98, 2.3], [11.07, 9.59, 11.56], [2.46, 8.18, 5.73], [8.73, 2.2, 10.36], [10.84, 3.48, 8.09], [6.78, 1.22, 0.17], [10.96, 1.6, 3.58], [10.1, 2.47, 0.79]]}}, "density": {"method": "The volume that VASP's r²SCAN gave after the learned potential's quench.", "known_error": "Against 31 measured amorphous metals it was 3% high on average, and its root-mean-square error in a change was 9%.", "g_per_cm3": 6.82}}